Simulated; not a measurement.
{"formula": "CoMnAlO4", "space_group": "P4_122", "property": "magnetic ground state among collinear orders", "method": {"name": "r²SCAN+U (U = 2.3 eV on Co and 1.7 eV on Mn)", "program": "dft", "known_error": "On oxides and halides with a U in our tests, it told rightly whether a magnet has a net moment or is an antiferromagnet in 158 of 184, missed measured ordered moments by 0.3 μB on average, and gave an order to 10 of 11 that really have none. Its competing phases and elements may have used any of our builds. Put on one zero, their energies agreed within 0.13 meV per atom in nine of ten, but about one magnetic run in fifty ended in another state."}, "notes": ["The moments are spins alone, and a site's is that within a sphere whose radius is about 0.4 of its atom's shortest bond.", "In our tests on oxides, the gap in r²SCAN with a U missed measured ones by 0.5 eV on average, and was about as often too wide as too narrow."], "caution": "Some of these results are doubtful; see the notes after them.", "values": {"magnetic_order": "antiferromagnetic", "kind_of_order_is_decided_in_this_method": true, "net_moment_μB_per_formula_unit": 0.0, "site_moments_μB": {"Co": [0.06, -0.06, 0.0], "Mn": [3.96, -3.96]}, "list_of_orders": [{"order": "the ground state's order (spins opposed in half of the Mn–Mn pairs at 3.50 Å, all at 3.60 Å and all at 5.74 Å)", "energy_meV_per_magnetic_atom": -25}, {"order": "spins opposed in all of the Mn–Mn pairs at 3.50 Å, none at 3.60 Å and none at 5.74 Å", "energy_meV_per_magnetic_atom": -19.6}, {"order": "spins opposed in all of the Mn–Mn pairs at 3.50 Å, half at 3.60 Å and none at 5.74 Å", "energy_meV_per_magnetic_atom": -16.3}, {"order": "spins opposed in all of the Mn–Mn pairs at 3.50 Å, all at 3.60 Å and none at 5.74 Å", "energy_meV_per_magnetic_atom": -14.8}, {"order": "parallel spins", "energy_meV_per_magnetic_atom": 0}]}, "structure": {"cell": {"a": 5.792, "c": 8.208}, "sites": [["Co", "4a", 0, 0.2539, 0], ["Mn", "4c", 0.2453, 0.2453, 0.375], ["Al", "4b", 0.5, 0.2532, 0], ["O", "8d", 0.0365, 0.2535, 0.7654], ["O", "8d", 0.254, 0.4727, 0.9829]], "relaxed_in": "r²SCAN+U (U = 2.3 eV on Co and 1.7 eV on Mn)", "starting_structure": "a calculated one from the Open Quantum Materials Database"}, "ground_state": {"method": "r²SCAN+U", "program": "dft", "energy_above_hull_meV_per_atom": 68}, "notes_on_the_results": {"notes": ["By their coarse meshes of k-points, the list's energies can be several meV off.", "Spins are opposed in half of the Mn–Mn pairs at 3.51 Å and in all at 3.59 Å. The spins form (210) layers 1.3 Å apart, two up and two down.", "This is the lowest state found from 16 collinear starts. The list's distances and energies, per Mn, are from rougher runs with fewer k-points, on the structure relaxed from parallel spins. With the two compared states relaxed and with the full k-points, this state lies 25 meV per Mn below parallel spins. The list leaves out further states, from −14.0 up.", "A run that starts from free atoms' orbitals, with high parallel spins, ends instead in a metal. That lies 109 meV per atom above the lowest state that a search of the orbitals finds, with both on a starting guess that a learned potential had relaxed and DFT hadn't."]}}